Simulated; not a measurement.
{"formula": "AgIrF6", "space_group": "I-4m2", "property": "magnetic ordering temperature, exchange couplings and magnons", "method": {"name": "r²SCAN fit to collinear orders' energies, with a classical Monte Carlo", "program": "The DFT code and UppASD 6.0.2", "known_error": "On insulators in our tests, it came within a quarter of the measured ordering temperature for 8 of 17, and was mostly too high."}, "notes": ["The couplings are from the energies of collinear orders, with the relaxed crystal held. 14 runs were made, in cells of up to 32 atoms. The k-meshes have 48 to 125 points.", "The magnons are from linear spin-wave theory without anisotropy.", "The Curie–Weiss temperature is much rougher than an ordering temperature, and can have the wrong sign where couplings compete.", "A coupling's neighbours are the number of such pairs that an atom of its first site has, on average.", "With the same couplings, quantum spins S would have mean-field and Curie–Weiss temperatures (S + 1)/S times as large as these classical ones.", "The values leave out spin–orbit coupling.", "The remaining notes are on the crystal's structure and ground state.", "The ground state's two gaps alone don't show whether spin–orbit coupling has inverted the bands.", "With spin–orbit coupling a gap in r²SCAN is usually too narrow, unless the bands are inverted, so it needn't be nearer the real one than the gap without.", "The magnetic orders were compared without spin–orbit coupling, which is strong on Ir, and can change which is lowest.", "r²SCAN can choose the wrong magnetic order, or give one to a crystal that really has none."], "caution": "The crystal's structure or ground state is in some doubt; see the notes after the results.", "structure": {"cell": {"a": 6.16, "c": 6.326}, "sites": [["Ag", "2a", 0, 0, 0], ["Ir", "2c", 0, 0.5, 0.25], ["F", "4f", 0, 0.5, 0.541], ["F", "8h", 0.2197, 0.7197, 0.25]], "relaxed_in": "r²SCAN", "starting_structure": "a calculated one from the Open Quantum Materials Database"}, "values": {"neel_temperature_K": 19, "mean_field_temperature_K": 25, "curie_weiss_temperature_K": -28, "model_keeps_the_order": true, "magnon_bandwidth_meV": 6.8, "fastest_magnon_speed_km_per_s": 3.2, "mean_spins_with_what_they_induce_μB": {"Ir": 2.0}, "chief_couplings": [{"pair": "Ir–Ir", "distance_Å": 5.38, "neighbours": 8, "spins": "opposed", "J_meV": -0.86}, {"pair": "Ir–Ir", "distance_Å": 6.33, "neighbours": 2, "spins": "parallel", "J_meV": -0.24}]}, "ground_state": {"method": "r²SCAN", "program": "dft", "energy_above_hull_meV_per_atom": 56, "magnetic_order": "antiferromagnetic"}, "notes_on_the_results": {"notes": ["They are fitted to E = −Σ J e·e over pairs of unit vectors, so a positive J favours parallel spins. There are 5 couplings, out to 8.8 Å, which take in those of longer bonds. Of the couplings, 3 are too small to tell from none, and taken as none. The fit misses the energies by 0.03 meV per spin, where those energies span 6.9 meV per spin.", "All of one atom's couplings add up to: Ir +6.36 meV. In such a sum each counts as positive where it favours this order. In the model, parallel spins lie 6.8 meV per spin above this order, with the structure held.", "In the model this order is stable against every small turn, so no spiral, canting or other order lies lower.", "The remaining notes are on the crystal's structure and ground state.", "The crystal's relaxation began in space group F-43m with 8 atoms in the primitive cell, and didn't keep that symmetry.", "The crystal lies 56 meV per atom above another structure of this formula, one from OQMD in space group R-3.", "Without a U, the gap in r²SCAN of a compound with moments on an open d shell can be several times too narrow."]}, "run_times": {"this_property": ["r²SCAN single point, 2 runs (16 atoms, 5×5×5 k-mesh, spin-polarised): 25 to 27 s each on 4 vCPUs (Intel Xeon).", "r²SCAN single point, 12 runs (32 atoms, spin-polarised): from 6 s (75 k-points) to 48 s (48 k-points) on 16 vCPUs, summing to 4.5 min.", "UppASD, classical Heisenberg Monte Carlo temperature scan with the model's ground state and spin waves (2 spins and 10 couplings per cell, supercells of some thousands of spins): 20 s on 16 vCPUs (AMD EPYC).", "Together these used 82 vCPU-minutes."]}}